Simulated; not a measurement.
{"formula": "CaMgSi2O6", "space_group": "C2/c", "property": "point defect", "of": {"defect": "La on Ca's site"}, "method": {"name": "HSE06 supercell at one k-point, with the atoms held where r²SCAN left them after a search in PBEsol, and corrected for its size", "program": "VASP 6.6.1, with our DFT code for the band gap and the permittivities, and pydefect 0.10.1 for the correction", "known_error": "Twenty donors' levels were 0.13 eV from measured ones on average, but the eight deeper than 0.1 eV were 0.3 off and the worst 1.2."}, "notes": ["Charges from +1 to −3 were calculated, in a supercell of 80 atoms whose images lie 9.8 Å apart. There, at one mean-value k-point, away from Γ, VASP relaxed 20 defect structures with PBEsol, and then, with r²SCAN, the best at each charge that the defect held. A relaxation stops, often at its first step in the second functional, once it is predicted to gain under 4 meV more in the first or 8 meV in the second, and that gain is counted. One that runs out of steps may have up to 50 meV left. The size correction (after Kumagai and Oba) uses a static permittivity of 7.3 to 9.5 by axis.", "VASP then ran HSE06 on five of the defect's structures and on the perfect cell, with the atoms held. Those are the states that were stable in r²SCAN or might become so, with any other spin that lay lowest in PBEsol but that neither of the two could hold, and the hybrid hasn't tested any other charge. The valence-band top is the perfect cell's highest level, moved by r²SCAN's step from its k-point to the true top, and the gap of 7.0 eV is HSE06's by our DFT code.", "This La has its usual valence at a charge of +1, so at −3 the last electrons may be trapped on the host's atoms beside it. Only the nearest neighbours are listed, so longer bonds may be left out.", "The remaining notes are on the crystal's structure and ground state.", "The gap in r²SCAN is typically 20 to 30% too narrow, by our tests."], "caution": "Some of these results are doubtful; see the notes after them.", "values": {"host_band_gap_eV": 7.01, "stable_charges": null, "transition_levels": [{"charges": "+1/-3", "above_valence_band_eV": null, "below_conduction_band_eV": null}]}, "structure": {"cell": {"a": 9.759, "b": 8.907, "c": 5.26, "beta": 105.98}, "sites": [["Ca", "4e", 0, 0.1993, 0.25], ["Mg", "4e", 0, 0.5913, 0.25], ["Si", "8f", 0.2136, 0.0935, 0.7691], ["O", "8f", 0.1157, 0.4123, 0.1425], ["O", "8f", 0.1382, 0.2505, 0.6798], ["O", "8f", 0.1494, 0.0174, 0.0028]], "relaxed_in": "r²SCAN", "starting_structure": "a measured one from the Crystallography Open Database"}, "ground_state": {"method": "r²SCAN", "program": "our DFT code", "energy_above_hull_meV_per_atom": 0, "magnetic_order": "none"}, "notes_on_the_results": {"notes": ["The study in r²SCAN has these doubts. At a charge of 0 the electron settles on La, whose empty 4f levels r²SCAN puts too low, so that charge's energy and levels aren't settled. Whether a charge more negative than 0 is stable isn't known, since that turns on an energy that this method can't give. The hybrid ran only on its structures, so a level beside a charge of 0 isn't settled here either.", "As the Fermi level rises through the gap, the defect's charge seems to go from +1 to −3. (+1/−3) isn't settled: at a charge of 0, the study in r²SCAN, with self-interaction taken out, traps its electron, and the hybrid binds it less than that study does, and by under 0.6 eV if at all, on a structure from that study. Whatever that state's energy, the charges +1 and −1 cross 6.43 eV above the valence-band top and 0.58 eV below the conduction-band bottom, so the donor level is at least that deep. The charge of −3 may not be stable at all, since the state at a charge of 0 may lie lower.", "Counting from the valence-band top, the study from r²SCAN's energies, in the same gap, has (+1/0) at 5.19 eV; (0/−3) unsettled at 6.69 eV. That study's energy at a charge of 0 isn't plain r²SCAN's, whose self-interaction tends to spread a carrier. The trapped electron's energy is taken from its orbital, as calculated in the same structure without that carrier. Not all of that study's levels are settled.", "At a charge of +1, it has 8 O at 2.36 to 2.73 Å, where Ca had 8 O at 2.34 to 2.74 Å. At a charge of −3, it has 8 O at 2.38 to 2.65 Å, where Ca had 8 O at 2.34 to 2.74 Å, and 3 Si atoms have moved 0.6 to 0.8 Å off their sites.", "With self-interaction taken out, the study in r²SCAN traps an electron 1.82 eV from the conduction-band bottom, at a charge of 0. Methods can differ by half an eV or more on such a carrier, even on one structure.", "At a charge of −3 at least one starting structure didn't settle, or rearranged the whole cell, and is left out. Where La has a partly filled d or f shell, its levels are less sure, since its structures and spins come from semilocal functionals, and a hybrid too can misplace such a shell.", "These further numbers aren't settled. A state at a charge of 0 isn't counted, since a carrier is bound less than in r²SCAN with its self-interaction taken out. If it is counted, then by HSE06's own states, at +1, 0, −1, −2 and −3, (+1/−3) lies 0.71 eV below the conduction-band bottom, and the metastable (+1/0) lies 0.07 eV below the conduction-band bottom.", "HSE06 often makes so wide a gap too narrow, by a few tenths of an eV or, in the widest, by over 2 eV, so levels may lie further from one edge or both than is given, and one just inside the true gap may be missed.", "The remaining notes are on the crystal's structure and ground state.", "Learned potentials relaxed some other structures of this formula and put them higher, and DFT didn't calculate them, so one may still be lower."]}, "run_times": {"this_property": ["Our DFT code, r²SCAN single point (20 atoms, 45 k-points): 6 s on 4 vCPUs (AMD EPYC).", "Our DFT code, HSE06 single point (20 atoms, 30 k-points): 35 s on 16 vCPUs (AMD EPYC).", "Our DFT code, r²SCAN single point with band energies (20 atoms, 90 k-points, bands at 4 k-points): 21 s on 4 vCPUs (AMD EPYC).", "Our DFT code, r²SCAN DFPT Γ-point phonons, permittivity and Born charges with their ground state (20 atoms, 45 k-points, further k-points of its own for the field's response): 82 s on 16 vCPUs (Intel Xeon).", "pydefect, finite-size charge corrections, 31 runs: 2 to 4 s each on 4 vCPUs (AMD EPYC), summing to 79 s.", "Its runs, timed or not, include those on the perfect crystal, and the semilocal search for the defect's structures."]}}